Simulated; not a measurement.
{"formula": "TlCdCrF6", "space_group": "Imma", "property": "relaxed structure and formation energy", "method": {"name": "r²SCAN+U (U = 1 eV on Cr)", "program": "our DFT code", "known_error": "On oxides and halides with a U in our tests, it missed measured formation enthalpies by 0.03 eV per atom and volumes by 1% on average. Its competing phases and elements may have used any of our builds. Put on one zero, their energies agreed within 0.13 meV per atom in nine of ten, but about one magnetic run in fifty ended in another state."}, "notes": ["A learned potential took the relaxation's first steps, and DFT finished it. No distortion of lower symmetry was looked for, except any that an order of spins or orbitals brings, so the crystal may be unstable against one.", "The values with spin–orbit coupling rest on a further run, with no atom moved and the spins started along c. All the others leave it out. In our tests on six compounds, our DFT code and VASP differed by 0.01 eV per atom on average in the coupling's effect on the formation energy.", "The hull is built from a list of measured and predicted phases of these elements, in the same method. Most of those were relaxed by a learned potential and then loosely by DFT, which in a few left the potential's cell as it was.", "The energies of the metals with a U, and of O₂, F₂ and Cl₂, each have a shift that is fitted to measured formation enthalpies.", "In our tests on fluorides of Cr and Co, the method favoured the metal's higher valence by about 0.2 eV per metal atom, which bears on the energy above the hull.", "A label such as F1 counts that element's sites, in the structure's order.", "The formation energy is relative to hcp Tl, hcp Cd, Cr's fitted energy and F₂'s fitted energy.", "Our list of phases has no other structure of this formula, so none was compared.", "In our tests on five chlorides and bromides, the gap in r²SCAN with a U was up to 1.5 eV too narrow. We have tested no fluoride, whose gap may be several eV too narrow.", "r²SCAN+U can choose the wrong magnetic order, or give one to a crystal that really has none."], "values": {"formation_energy_eV_per_atom": -2.625, "energy_above_hull_meV_per_atom": 29, "band_gap_eV": 3.53, "gap_is_direct": false, "least_direct_gap_eV": 3.58, "density_g_per_cm3": 5.78, "volume_Å3_per_atom": 15.41, "magnetic_order": "antiferromagnetic", "kind_of_order_is_decided_in_this_method": true, "net_moment_μB_per_formula_unit": 0.0, "formation_energy_with_spin_orbit_eV_per_atom": -2.601, "band_gap_with_spin_orbit_eV": 3.51, "dimensions_of_bonding": 3, "is_polar": false, "nearest_neighbours_Å": {"Cr–F": 1.9, "Cd–F": 2.15, "Tl–F": 2.93}, "neighbours": {"Tl": "9 F (4 at 2.93, 1 at 2.99 and 4 at 3.08 Å) [2 more F at 3.68 Å]", "Cd": "8 F (2 at 2.15, 4 at 2.38 and 2 at 2.78 Å) [distorted CdF₈ hexagonal bipyramid]", "Cr": "6 F at 1.90 Å [CrF₆ octahedron, angles 84 to 96°]", "F1": "2 Cr at 1.90 Å (151° apart) and 2 Cd at 2.78 Å", "F2": "2 Cd at 2.15 Å (120° apart) and 1 Tl at 2.99 Å", "F3": "1 Cr at 1.90 Å, 1 Cd at 2.38 Å (Cr–F–Cd 116°) and 2 Tl at 2.93 and 3.08 Å"}, "shortest_distances_of_other_pairs_Å": {"Cd–Cr": 3.64, "Cr–Cr": 3.68, "Cd–Cd": 3.73, "Tl–Cr": 3.99}, "lowest_mixture_of_other_formulas": [{"formula": "TlCrF4", "space_group": "C2/c", "share_of_atoms": 0.667, "formation_energy_eV_per_atom": -2.726, "structure_is_by_analogy": true}, {"formula": "CdF2", "space_group": "Fm-3m", "share_of_atoms": 0.333, "formation_energy_eV_per_atom": -2.509, "structure_is_from": "the Materials Project"}], "energy_above_that_mixture_meV_per_atom": 29}, "structure": {"cell": {"a": 7.352, "b": 7.453, "c": 10.123}, "sites": [["Tl", "4e", 0, 0.25, 0.5993], ["Cd", "4a", 0, 0, 0], ["Cr", "4c", 0.25, 0.25, 0.25], ["F", "4e", 0, 0.25, 0.2033], ["F", "4e", 0, 0.25, 0.8942], ["F", "16j", 0.2299, 0.0704, 0.3821]], "relaxed_in": "r²SCAN+U (U = 1 eV on Cr)", "before_relaxation": {"source": "a calculated one from the Alexandria database", "space_group": "Imma", "cell": {"a": 7.529, "b": 7.561, "c": 10.391}, "sites": [["Tl", "4e", 0, 0.25, 0.6028], ["Cd", "4a", 0, 0, 0], ["Cr", "4c", 0.25, 0.25, 0.25], ["F", "4e", 0, 0.25, 0.2067], ["F", "4e", 0, 0.25, 0.8947], ["F", "16j", 0.2326, 0.0692, 0.3814]]}}, "notes_on_the_results": {"notes": ["Through its 9 F, Tl shares faces with 2 Tl, edges with 4 Cd and 2 Cr, and corners with 2 Cd and 4 Cr. Through its 8 F, Cd shares edges with 4 Tl, 2 Cd and 4 Cr, and corners with 2 Tl. Through its 6 F, Cr shares edges with 2 Tl and 4 Cd, and corners with 4 Tl and 2 Cr (Cr–F–Cr 151°).", "Occupations of the d shells' natural orbitals, out of 1 for each spin, with U = 1 eV on Cr: Cr, majority 0.97 × 3, 0.26, 0.23 and minority 0.21, 0.19, 0.10, 0.08 × 2.", "The band gap is indirect, from the zone-boundary point k = (0.5, 0, 0.5) to Γ. The least direct gap lies at the zone-boundary point k = (0, 0, 1). Here k is in the reciprocal axes of the conventional cell."]}, "run_times": {"relaxation_and_ground_state": ["The learned potential PET-OMat, first guess at the structure, which DFT may not use (18 atoms): 6 s on 4 vCPUs (AMD EPYC).", "Our DFT code, r²SCAN+U single point, 7 runs: from 13 s (18 atoms, 3×3×3 k-mesh, spin-polarised, light settings) to 39 s (36 atoms, 16 k-points, spin-polarised, light settings) on 4 vCPUs (Intel Xeon), summing to 2.8 min.", "Our DFT code, r²SCAN+U single point, 4 runs (spin-polarised, light settings): from 10 s (36 atoms, 16 k-points) to 19 s (72 atoms, 8 k-points) on 16 vCPUs (Intel Xeon), summing to 57 s.", "Our DFT code, r²SCAN+U relaxation, 3 runs (18 atoms, spin-polarised): from 13 s (5×5×5 k-mesh, 2 steps) to 42 s (5×5×5 k-mesh, 5 steps) on 16 vCPUs (Intel Xeon), summing to 75 s.", "Our DFT code, r²SCAN+U single point with band energies, 3 runs (18 atoms, spin-polarised): from 8 s (3×3×3 k-mesh, bands at 13 k-points) to 53 s (5×5×5 k-mesh, bands at 79 k-points) on 16 vCPUs (Intel Xeon), summing to 92 s.", "Our DFT code, r²SCAN+U+SOC single point with band energies (18 atoms, 3×3×3 k-mesh, bands at 13 k-points): 15 s on 16 vCPUs (AMD EPYC).", "Together these used 75 vCPU-minutes."]}}